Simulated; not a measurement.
{"formula": "SrLa6Te8", "space_group": "Fm-3m", "property": "plasma frequency and Fermi velocity", "method": {"name": "r²SCAN+rVV10", "program": "The DFT code and BoltzTraP2 26.3.1", "known_error": "In our tests on 28 metals, its plasma frequencies missed the measured ones by 13% in the median and were mostly too high, most of all in the magnets Fe and FeSn, at 1.7 and 2.6 times the measured."}, "notes": ["BoltzTraP2 interpolated the bands from 680 irreducible k-points. The sums over the Fermi surface are at 300 K, without spin–orbit coupling. The plasma frequency is Drude's, unscreened. All electrons are taken to have one mean free path λ, which isn't calculated. Correlations that make electrons heavier are left out."], "structure": {"cell": {"a": 12.909}, "sites": [["Sr", "4a", 0, 0, 0], ["La", "24d", 0, 0.25, 0.25], ["Te", "8c", 0.25, 0.25, 0.25], ["Te", "24e", 0.256, 0, 0]], "relaxed_in": "r²SCAN+rVV10", "starting_structure": "a calculated one from the Alexandria database"}, "values": {"plasma_frequency_eV": 3.46, "rms_fermi_velocity_1e5_m_per_s": 6.79, "resistivity_times_mean_free_path_1e-16_ohm_m2": 28.7}, "ground_state": {"method": "r²SCAN+rVV10", "program": "dft", "energy_above_hull_meV_per_atom": 16, "magnetic_order": "none"}, "notes_on_the_results": {"notes": ["On their own k-mesh, these sums have 0.36 states per eV and atom at the Fermi level."]}, "run_times": {"this_property": ["r²SCAN+rVV10 single point with band energies, 11 runs (15 atoms, 5×5×5 k-mesh): from 11 s (bands at 10 k-points) to 63 s (bands at 320 k-points) on 16 vCPUs (AMD EPYC), summing to 7.5 min.", "BoltzTraP2, band interpolation and Boltzmann transport, 6 runs (15 atoms, 6 bands): from 3 s (120 irreducible k-points) to 13 s (680 irreducible k-points) on 4 vCPUs (AMD EPYC), summing to 33 s.", "Together these used 2.0 vCPU-hours."]}}